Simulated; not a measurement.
{"formula": "ZrRh3", "space_group": "Pm-3m", "property": "the elastic constants, and the bulk, shear and Young's moduli", "method": {"name": "small strains, starting from the crystal as relaxed in revTPSS", "program": "VASP 6.6.1", "run_in": "revTPSS", "as_run": ["VASP strained the relaxed crystal, in revTPSS."], "in_general": "The cell is strained slightly along each independent direction, its atoms are relaxed, and the elastic constants are read from the stresses, in the ground state's own method and magnetic order. The moduli are Hill's means for a dense polycrystal at 0 K. They say how a perfect crystal gives at first, and nothing of when it yields or breaks. Our DFT code, VASP or ABINIT gives the forces and stresses, and our own scripts fit the constants to them. Outside our DFT code they also relax the atoms, and they correct VASP's stress for its cutoff."}, "notes": ["VASP strained the relaxed crystal, in revTPSS."], "values": {"bulk_modulus_in_GPa": 239, "shear_modulus_in_GPa": 130, "Young's_modulus_in_GPa": 330}, "structure": {"cell": {"a": 3.911}, "sites": [["Zr", "1a", 0, 0, 0], ["Rh", "3c", 0, 0.5, 0.5]], "relaxed_in": "revTPSS", "starting_structure": "a measured one from the Crystallography Open Database"}, "notes_on_the_results": {"notes": ["Elastic constants in GPa (atoms relaxed under strains of about 2%): C₁₁ = 361, C₁₂ = 179, C₄₄ = 166.", "A polycrystal, by Hill's mean: bulk modulus 239 GPa, shear modulus 130 GPa, Young's modulus 330 GPa, Poisson's ratio 0.27."]}, "run_times": {"this_calculation": ["The learned potential PET-OMat, finite-difference Hessian to precondition DFT's relaxation, 2 runs (4 atoms): 1 s each on 4 vCPUs (Intel Xeon).", "VASP, revTPSS relaxation in a fixed cell for the elastic constants, 2 runs (4 atoms, 19×19×19 k-mesh, 1 step): 5.5 to 6.1 min each on 32 vCPUs (AMD EPYC).", "Together these used 6.1 vCPU-hours."]}}